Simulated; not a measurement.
{"material": "Sc₃In on InAlAs₂(001)", "family": "metallic compounds on III–V and II–VI semiconductors", "design": {"semiconductor": "InAlAs2", "face": "(001)", "contact": "Sc3In"}, "name": "Sc₃In on InAlAs₂(001)", "semiconductor": "InAlAs2", "semiconductor_face": "(001)", "contact": "Sc3In", "contact_structure": "relaxed from COD 2310365", "contact_space_group": "P6_3/mmc", "spin": "none, so any magnetic order is left out", "terminating_element": null, "segregated_element": null, "method": "Periodic cells of alternating semiconductor and contact, each with two interfaces and its own orientation of the contact, which takes the strain. The learned potential PET-MAD chose each cell's endings and arrangement. Our DFT code then relaxed all but the semiconductor's middle in r²SCAN (PAW, 480 eV). A barrier joins r²SCAN's Fermi level to the bulk's HSE06 band edges through the electrostatic potential in that middle, with spin–orbit coupling in the valence edge. It and the interface energy are means of the cell's two interfaces. The interface energy is against the bulk semiconductor and the strained contact, whose strain energy is the learned potential's, at the chemical potentials given, which are in the middle of any range that is left free, and against the pure element for any added atoms. That with no reservoir has each cell at the potentials that favour it least, of those that the two crystals allow with the difference between the two mixed elements held as given. A relaxation has settled once its forces are under 0.12 eV/Å and the next step promises under 0.03 eV, or once they are under 0.35 eV/Å and two steps have gained under 0.03 eV.", "check_against_measurements": {"summary": "This method failed its comparison with measurements on such contacts. Against 47 published barriers of cleanly laid contacts on III–V crystals, nearly all pure metals and two on an antimony-covered face, it was 0.30 eV off (root mean square), and 0.19 eV too low on average. The difference between two contacts on one crystal was 0.22 eV off, which is worse than the 0.17 eV of predicting none, though the difference between two semiconductors under one metal did beat that. These compounds, the ordered alloys and interface energies are unchecked. So these values are this method's, and aren't known to be a real contact's.", "properties": {}}, "notes": ["arsenic's chemical potential is against its layers as r²SCAN relaxed them, which lie much further apart than in grey arsenic", "every interface is clean and at 0 K; the search lets the outer 3 to 4 Å of each crystal mix, which for a reactive metal can take up most or all of the contact, as that may be only 11 Å thick", "the search is short and can miss the lowest arrangement, and the barriers have no image lowering or band bending", "the k-mesh is shifted to leave out the zone's centre, so states at a band's very edge aren't sampled; a negative barrier means that the Fermi level lies in the band, and its size is rough", "VASP supplied the band edges' small steps from the k-mesh to the true extrema, and the spin–orbit shift", "the two mixed elements' chemical potentials differ as the energies of formation of InAs and AlAs do, or as nearly as the contact allows", "InAlAs₂ is an ordered crystal, which stands for the alloy with equal parts"], "caution": "Some of these results are doubtful; see the notes after them.", "electron_barrier_eV": 0.1, "hole_barrier_eV": 1.26, "hse06_band_gap_eV": 1.36, "interface_energy_J_per_m2": -1.18, "interface_energy_with_no_reservoir_J_per_m2": -0.81, "values_are": "means over the cells", "cells_without_a_result": 0, "barrier_standard_error_eV": 0.18, "barrier_standard_error_is": "from the difference between a cell's two interfaces", "chemical_potentials_against_the_elements_eV": {"In": -0.37, "Al": -0.85, "As": -0.37, "Sc": -0.36}, "cells": [{"contact_face": "(11-21)", "contact_strains_percent": [5.5, -3.6], "area_angstrom2": 69.1, "formula": "Al16As37In23Sc31", "electron_barrier_eV": 0.1, "hole_barrier_eV": 1.26, "interface_energy_J_per_m2": -1.18, "rough_electron_barriers_at_the_semiconductors_upper_and_lower_faces_from_the_field_in_its_middle_eV": [-0.08, 0.28], "k_mesh": [4, 4, 1], "largest_force_eV_per_angstrom": 0.098, "relaxation_settled": true, "thickest_mixed_layer_angstrom": 3.6, "contact_atoms": 38, "contact_atoms_over_3.6_angstrom_from_the_semiconductors": 15, "structure_from_the_learned_potential": {"lattice_angstrom": [[8.311, 0.0, 0.0], [0.0, 8.311, 0.0], [4.149, -3.453, 37.779]], "species": ["Sc", "Sc", "In", "Sc", "In", "Sc", "Sc", "As", "Sc", "As", "Sc", "Sc", "Sc", "As", "As", "In", "Sc", "Sc", "In", "In", "In", "As", "As", "As", "As", "Al", "Al", "Al", "Al", "As", "As", "As", "As", "In", "In", "In", "In", "As", "As", "As", "As", "Al", "Al", "Al", "Al", "As", "As", "As", "As", "In", "In", "In", "In", "As", "As", "As", "As", "Al", "Al", "Al", "Al", "As", "As", "As", "As", "In", "In", "In", "In", "As", "As", "As", "As", "Al", "Al", "Al", "Al", "Sc", "Sc", "As", "As", "Sc", "As", "Sc", "Sc", "As", "As", "Sc", "Sc", "Sc", "In", "In", "Sc", "Sc", "Sc", "In", "Sc", "Sc", "Sc", "In", "Sc", "Sc", "Sc", "In", "Sc", "Sc", "Sc"], "cartesian_positions_angstrom": [[2.365, 4.49, -16.125], [6.405, 0.314, -16.018], [3.775, 7.206, -15.959], [7.764, 3.105, -15.885], [4.842, 3.061, -14.759], [6.419, 5.775, -14.7], [1.033, 7.266, -14.518], [0.733, 4.628, -13.976], [2.124, 1.983, -13.982], [7.814, 1.004, -13.799], [3.291, 5.413, -13.202], [5.342, 0.136, -12.878], [7.032, 3.283, -12.613], [2.68, 7.994, -12.355], [5.723, 5.624, -12.157], [1.612, 3.51, -11.45], [0.455, 0.827, -11.185], [4.34, 4.147, -10.347], [2.042, 6.235, -10.282], [6.129, 1.789, -10.106], [6.22, 7.14, -10.024], [3.862, 2.126, -8.689], [0.175, 1.959, -8.732], [8.302, 6.306, -8.63], [4.146, 6.228, -8.558], [0.015, 0.034, -7.209], [0.027, 4.075, -7.397], [4.106, 8.395, -7.245], [4.181, 4.094, -7.158], [6.207, 0.01, -5.924], [6.312, 4.148, -5.935], [2.076, 0.002, -5.874], [2.049, 4.158, -5.929], [6.233, 6.233, -4.298], [6.233, 2.078, -4.298], [2.078, 6.233, -4.298], [2.078, 2.078, -4.298], [0.0, 6.233, -2.695], [0.0, 2.078, -2.695], [4.156, 6.233, -2.695], [4.156, 2.078, -2.695], [0.0, 0.0, -1.348], [0.0, 4.156, -1.348], [4.156, 8.311, -1.348], [4.156, 4.156, -1.348], [6.233, 0.0, 0.0], [6.233, 4.156, 0.0], [2.078, 0.0, 0.0], [2.078, 4.156, 0.0], [6.233, 6.233, 1.603], [6.233, 2.078, 1.603], [2.078, 6.233, 1.603], [2.078, 2.078, 1.603], [0.0, 6.233, 3.206], [0.0, 2.078, 3.206], [4.156, 6.233, 3.206], [4.156, 2.078, 3.206], [0.0, 0.0, 4.554], [0.0, 4.156, 4.554], [4.156, 8.311, 4.554], [4.156, 4.156, 4.554], [6.214, -0.052, 5.934], [6.228, 4.174, 5.904], [2.089, -0.06, 5.947], [2.09, 4.205, 5.956], [2.06, 2.068, 7.426], [6.168, 2.076, 7.417], [6.225, 6.191, 7.554], [2.117, 6.231, 7.641], [8.273, 2.168, 9.049], [8.284, 6.278, 9.231], [4.115, 2.074, 9.162], [4.24, 6.049, 9.387], [0.146, 0.121, 10.41], [4.138, 8.276, 10.507], [3.082, 4.006, 10.605], [0.275, 4.19, 10.603], [6.165, 2.543, 10.95], [6.101, 5.708, 11.543], [2.113, 8.324, 11.882], [6.5, 0.131, 11.954], [1.061, 2.433, 12.774], [4.172, 3.427, 12.758], [2.336, 6.009, 13.313], [4.219, 0.831, 13.582], [4.886, 6.499, 13.811], [0.238, 4.556, 14.294], [7.132, 7.624, 14.629], [5.834, 4.252, 14.918], [2.773, 3.383, 15.192], [1.549, 0.325, 15.217], [5.463, 1.498, 16.385], [8.306, 2.674, 16.273], [1.124, 5.848, 16.478], [4.082, 6.951, 16.242], [6.684, 5.592, 17.763], [8.024, 0.03, 17.814], [2.702, 1.343, 17.748], [4.005, 4.228, 17.814], [2.474, 6.812, 19.117], [5.179, 8.197, 19.071], [6.595, 2.759, 19.008], [1.124, 3.994, 19.07], [3.806, 2.6, 20.442], [5.147, 5.362, 20.519], [7.913, 6.604, 20.53], [1.071, 1.136, 20.435]]}, "structure_relaxed_in_r2scan": {"lattice_angstrom": [[8.311, 0.0, 0.0], [0.0, 8.311, 0.0], [4.074, -3.483, 37.789]], "species": ["Sc", "Sc", "In", "Sc", "In", "Sc", "Sc", "As", "Sc", "As", "Sc", "Sc", "Sc", "As", "As", "In", "Sc", "Sc", "In", "In", "In", "As", "As", "As", "As", "Al", "Al", "Al", "Al", "As", "As", "As", "As", "In", "In", "In", "In", "As", "As", "As", "As", "Al", "Al", "Al", "Al", "As", "As", "As", "As", "In", "In", "In", "In", "As", "As", "As", "As", "Al", "Al", "Al", "Al", "As", "As", "As", "As", "In", "In", "In", "In", "As", "As", "As", "As", "Al", "Al", "Al", "Al", "Sc", "Sc", "As", "As", "Sc", "As", "Sc", "Sc", "As", "As", "Sc", "Sc", "Sc", "In", "In", "Sc", "Sc", "Sc", "In", "Sc", "Sc", "Sc", "In", "Sc", "Sc", "Sc", "In", "Sc", "Sc", "Sc"], "cartesian_positions_angstrom": [[2.457, 4.46, -16.116], [6.503, 0.223, -16.072], [3.855, 7.169, -15.931], [7.815, 3.056, -15.848], [4.897, 3.029, -14.741], [6.478, 5.745, -14.656], [1.106, 7.259, -14.613], [0.761, 4.621, -13.963], [2.135, 1.984, -13.988], [7.826, 0.922, -13.771], [3.315, 5.414, -13.191], [5.329, 0.109, -12.895], [7.052, 3.25, -12.601], [2.666, 7.988, -12.366], [5.765, 5.604, -12.101], [1.635, 3.499, -11.442], [0.443, 0.802, -11.204], [4.349, 4.137, -10.357], [2.033, 6.198, -10.317], [6.084, 1.731, -10.163], [6.195, 7.11, -9.973], [3.865, 2.13, -8.667], [0.122, 1.979, -8.75], [8.318, 6.311, -8.614], [4.1, 6.235, -8.523], [0.021, 0.058, -7.221], [0.004, 4.074, -7.406], [4.112, 8.411, -7.249], [4.172, 4.095, -7.157], [6.211, 0.007, -5.91], [6.297, 4.152, -5.915], [2.078, 0.004, -5.86], [2.034, 4.156, -5.916], [6.233, 6.233, -4.298], [6.233, 2.078, -4.298], [2.078, 6.233, -4.298], [2.078, 2.078, -4.298], [0.0, 6.233, -2.695], [0.0, 2.078, -2.695], [4.156, 6.233, -2.695], [4.156, 2.078, -2.695], [0.0, 0.0, -1.348], [0.0, 4.156, -1.348], [4.156, 8.311, -1.348], [4.156, 4.156, -1.348], [6.233, 0.0, 0.0], [6.233, 4.156, 0.0], [2.078, 0.0, 0.0], [2.078, 4.156, 0.0], [6.233, 6.233, 1.603], [6.233, 2.078, 1.603], [2.078, 6.233, 1.603], [2.078, 2.078, 1.603], [0.0, 6.233, 3.206], [0.0, 2.078, 3.206], [4.156, 6.233, 3.206], [4.156, 2.078, 3.206], [0.0, 0.0, 4.554], [0.0, 4.156, 4.554], [4.156, 8.311, 4.554], [4.156, 4.156, 4.554], [6.227, 0.016, 5.906], [6.236, 4.209, 5.888], [2.095, -0.027, 5.918], [2.09, 4.209, 5.931], [2.095, 2.083, 7.454], [6.201, 2.132, 7.46], [6.297, 6.261, 7.528], [2.102, 6.262, 7.603], [8.307, 2.227, 9.046], [8.339, 6.33, 9.208], [4.125, 2.201, 9.21], [4.253, 6.138, 9.193], [0.099, 0.187, 10.446], [4.109, 8.309, 10.416], [3.099, 4.202, 10.701], [0.117, 4.243, 10.687], [6.182, 2.494, 11.142], [5.624, 5.626, 11.564], [2.123, 8.196, 11.845], [6.372, -0.005, 11.912], [1.193, 2.334, 12.748], [4.143, 3.318, 12.866], [2.397, 5.802, 13.242], [4.156, 0.703, 13.59], [4.851, 6.449, 13.964], [0.259, 4.417, 14.292], [7.094, 7.621, 14.598], [5.798, 4.2, 14.938], [2.766, 3.222, 15.227], [1.524, 0.232, 15.241], [5.404, 1.461, 16.428], [8.284, 2.596, 16.319], [1.086, 5.771, 16.462], [4.098, 6.91, 16.383], [6.65, 5.525, 17.752], [7.954, -0.04, 17.875], [2.638, 1.263, 17.779], [3.899, 4.178, 17.873], [2.418, 6.764, 19.131], [5.119, 8.203, 19.124], [6.536, 2.746, 19.064], [1.053, 3.952, 19.095], [3.795, 2.527, 20.491], [5.117, 5.359, 20.442], [7.897, 6.512, 20.604], [1.053, 1.091, 20.449]]}}], "notes_on_the_results": {"notes": ["at electron barriers under 0.08 eV the Fermi level is inside r²SCAN's own conduction band, whose electrons may hold the barrier up", "in its cell the two crystals have mixed, so the interface isn't abrupt: the barrier there is that of the mixed layer found, and not of the contact's own crystal and face, and the interface energy includes the heat of that reaction, as far as this thin cell and short search let it go", "the search could add or remove atoms at the chemical potentials given, as if from a reservoir, and the interface energy includes what that gained; had the two crystals been their only source, with pure elements left over or the alloy's proportions shifted, the same cells would give −0.81 J/m², or less if those elements reacted in turn", "along (001) this ordered alloy is a stack of pure planes, and the search tried only three of each face's four endings, so which parent compound's layer meets the contact, and a surplus of up to a plane, may come from that limit or from only a slight preference"]}, "run_times": ["structure search with the learned potential PET-MAD, 2 runs (107 to 110 atoms): 453 to 608 s each on 16 vCPUs (AMD EPYC).", "r²SCAN relaxation in our DFT code (107 atoms): 183 s on 16 vCPUs (AMD EPYC).", "r²SCAN single point in our DFT code (107 atoms): 516 s on 16 vCPUs (AMD EPYC)."]}